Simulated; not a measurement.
{"formula": "MoCr3", "space_group": "Fm-3m", "property": "orbital make-up of the electronic states", "method": {"name": "r²SCAN, with Löwdin's projections of the states", "program": "our DFT code", "known_error": "In our tests on 61 crystals, our DFT code and VASP agreed within 0.05 eV on a centre and 1 point on a share nine times in ten, but another choice of orbitals often changes a share by 10 to 60% of itself, and typically moves a centre by 0.1 eV, or by 0.3 for an early metal's d and 0.7 for a metal's p."}, "notes": ["Our DFT code projects the states on free atoms' orbitals, made orthogonal by Löwdin's method, and our own script averages over energy, so counts and shares are approximate.", "A shell's centre is the mean energy of the middle 80% of its filled states, over all its element's atoms, and its marks are the means around their 10% and 90% points. Its count includes its share of the bonds, so a formally empty shell has one too.", "Energies are from the Fermi level, and states are counted down to −17 eV. A shell may have gaps between its marks, so its centre is a mean and needn't be a level. Weight in a distant band can pull a mark far out, and the centre too.", "Densities of states are of both spins, and are converged to about 5%, except beside narrow peaks and in dips. Those at the Fermi level are averaged over about 0.1 eV, so beside a steep edge they take in its tail.", "The rest of the states lies in shells that aren't named, such as most elements' outer s, or in no orbital, as between the atoms. Most metals' empty p shells aren't projected on, so their neighbours' counts and shares take in part of that weight.", "The remaining notes are on the crystal's structure and ground state.", "r²SCAN puts the magnetic metals Cr, Fe and Co too low in energy beside many of their compounds, so one that has been made can seem unstable, most of all where that element is among its competing phases.", "r²SCAN can give a metal moments that are too large, or that the real one lacks, and can choose the wrong order.", "r²SCAN's large moments on Cr made several metals' volumes over 5% too large in our tests."], "values": {"filled_shells": {"Mo 4d": {"electrons_per_atom": 5.3, "centre_eV": -2.81, "lower_mark_eV": -4.4, "upper_mark_eV": -1.2}, "Cr 3d": {"electrons_per_atom": 5.0, "centre_eV": -2.45, "lower_mark_eV": -4.0, "upper_mark_eV": -1.2}}, "states_at_the_fermi_level_per_eV_per_atom": 0.22, "mean_states_per_eV_per_atom_in_ranges_from_the_fermi_level": {"−1.5 to 0 eV": 0.74, "−0.3 to 0 eV": 0.16, "0 to 0.3 eV": 0.25, "0 to 1.5 eV": 1.22}, "shares_at_the_fermi_level_percent": {"Cr 3d": 53, "Mo 4d": 19, "the rest": 28}, "states_at_the_fermi_level_per_eV_per_atom_of_its_element": {"Mo 4d": 0.17, "Cr 3d": 0.16}}, "structure": {"cell": {"a": 5.998}, "sites": [["Mo", "4a", 0, 0, 0], ["Cr", "4b", 0.5, 0.5, 0.5], ["Cr", "8c", 0.25, 0.25, 0.25]], "relaxed_in": "r²SCAN", "starting_structure": "a calculated one from the Alexandria database"}, "ground_state": {"method": "r²SCAN", "program": "our DFT code", "energy_above_hull_meV_per_atom": 92, "magnetic_order": "ferrimagnetic"}, "notes_on_the_results": {"notes": ["Within 1.5 eV of the Fermi level the density of states, per eV and atom and averaged over about 0.1 eV, is highest (2.25) at +1.15 eV. Within 1.5 eV of the Fermi level it is lowest (0.14) at −0.20 eV."]}, "run_times": {"this_property": ["Our DFT code, r²SCAN single point with density of states (4 atoms, 10×10×10 k-mesh, 19×19×19 k-mesh for the density of states, spin-polarised): 24 s on 4 vCPUs (AMD EPYC)."]}}